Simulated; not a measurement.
{"formula": "BaVO2(PO4)", "space_group": "P2_1/c", "property": "surface energy and band edges", "of": {"face": "(0 0 1)", "termination": "O, with BaV at 0.61 Å beneath it as cut"}, "method": {"name": "r²SCAN on a slab, with HSE06 for the band edges that are marked so", "program": "dft", "known_error": "In our tests on ten faces, ionisation energies were on average 0.4 eV off in HSE06 and 0.8 in r²SCAN, and up to 1.1 and 1.7 too low (MgO), and seven faces' affinities 0.3 and 0.4 eV off on average, and up to 0.9 and 1.2; the surface energy is untested."}, "notes": ["The band edges are the crystal's own, and leave out the face's states in the gap.", "The cut breaks 10.5 Ba–O (2.63 to 3.12 Å) and 7.0 V–O (1.95 to 2.18 Å) bonds per nm², for the two new faces together.", "The slab is bare and stoichiometric. A learned potential (PET-OMat) chose its cut and starting positions, from which r²SCAN relaxed it, with its middle held. A reconstruction may have been missed.", "The remaining notes are on the crystal's structure and ground state.", "In our tests on thirteen oxides of pentavalent V, the gap in r²SCAN was from 13% narrower than the measured one to 30% wider, and more often wider."], "caution": "Some of these results are doubtful; see the notes after them.", "structure": {"cell": {"a": 5.704, "b": 10.027, "c": 8.69, "beta": 91.11}, "sites": [["Ba", "4e", 0.1497, 0.1903, 0.0865], ["V", "4e", 0.3442, 0.5875, 0.0849], ["P", "4e", 0.3474, 0.6163, 0.7201], ["O", "4e", 0.0975, 0.6296, 0.1601], ["O", "4e", 0.1289, 0.5859, 0.6255], ["O", "4e", 0.2845, 0.6689, 0.884], ["O", "4e", 0.311, 0.0675, 0.516], ["O", "4e", 0.4862, 0.0181, 0.2339], ["O", "4e", 0.4936, 0.2238, 0.8515]], "relaxed_in": "r²SCAN", "starting_structure": "a measured one from the Crystallography Open Database", "slab": {"atoms": 108, "thickness_A": 26.1, "surface_cell": {"a": 5.7, "b": 10.03, "gamma": 90.0}}}, "values": {"surface_energy_J_per_m2": 0.58, "ionisation_energy_eV": 7.39, "electron_affinity_eV": 4.59, "ionisation_energy_hse06_eV": 8.2, "electron_affinity_hse06_eV": 4.11, "gap_at_face_eV": 2.68, "filled_surface_states_above_valence_top_eV": 0.12, "tensile_surface_stress_averaged_over_directions_N_per_m": 0.7, "outer_atoms_move_out_from_slab_middle_A": {"O": 0.59}}, "ground_state": {"method": "r²SCAN", "program": "dft", "energy_above_hull_meV_per_atom": 0, "magnetic_order": "none"}, "notes_on_the_results": {"notes": ["Relaxing moves O atoms by up to 1.3 Å, so the values are of a face that has rearranged, and may no longer end as it was cut."]}, "run_times": {"this_property": ["The learned potential PET-OMat, first guess at the structure, which DFT may not use (36 atoms): 9 s on 4 vCPUs (Intel Xeon).", "The learned potential PET-OMat, screening and relaxations of candidate slabs, 4 runs: from 89 s (at most 128 atoms, 1 face) to 10 min (at most 128 atoms, 13 faces) on 16 vCPUs (Intel Xeon), summing to 20 min.", "r²SCAN relaxation in a fixed cell, 6 runs (cell with vacuum): from 27 s (72 atoms, 6 k-points, 7 steps) to 3.4 min (180 atoms, 4 k-points, 12 steps) on 16 vCPUs (AMD EPYC), summing to 7.5 min.", "r²SCAN single point, 10 runs: from 7 s (36 atoms, 36 k-points) to 59 s (180 atoms, 4 k-points, cell with vacuum) on 16 vCPUs, summing to 5.2 min.", "r²SCAN single point, 2 runs (36 atoms): 55 s (24 k-points) and 62 s (28 k-points) on 4 vCPUs (Intel Xeon).", "r²SCAN single point with band energies, 3 runs (cell with vacuum): from 2.1 min (108 atoms, 12 k-points, bands at 29 k-points) to 3.3 min (180 atoms, 4 k-points, bands at 12 k-points) on 16 vCPUs (AMD EPYC), summing to 8.6 min.", "r²SCAN single point with band energies, 2 runs (36 atoms, bands at 1 k-point): 46 s (16 k-points) and 53 s (24 k-points) on 4 vCPUs (Intel Xeon).", "HSE06 single point with band energies (36 atoms, 24 k-points, bands at 1 k-point): 37 s on 32 vCPUs (AMD EPYC).", "HSE06 single point, 3 runs (cell with vacuum): from 89 s (72 atoms, 6 k-points) to 3.3 min (108 atoms, 2 k-points) on 16 vCPUs, summing to 6.6 min.", "Together these used 13 vCPU-hours.", "These runs were for 3 cuts of its faces together."]}}